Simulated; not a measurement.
{"material": "amorphous SiO₂/largely crystalline HfO₂ with an oxide layer of 75% Ta and 25% B", "family": "dipole layers between amorphous silica and largely crystalline hafnia", "design": {"dopant": "Ta", "codopant": "B", "share": 25}, "added_cations_1e14_per_cm2": {"B": 1.81, "Ta": 5.44}, "method": "Learned potentials made this structure. NEP89 quenched the two films, and PET-MAD relaxed them, and then, with every mass set to 25 u, melted the middle of the stack at 5000 K, held it at 3200 K for 4.5 ps, cooled it to 1400 K in 9 ps and then to 100 K, and relaxed it. r²SCAN at 500 eV (PAW, Γ point, dipole correction) then relaxed it for up to 12 steps, towards 0.12 eV/Å. Atoms tagged 0 stayed where the potentials put them, and those tagged 2 moved as one body. The undoped stacks' and crystalline oxides' values were calculated beforehand in the DFT code, with the same PAW files. A threshold shift is the vacuum step of a blank, which is the same stack with a layer of HfO₂, less this stack's.", "check_against_measurements": "This method missed its check: for six elements, differences between mean shifts were 0.32 V off, where 0.25 was allowed and predicting no change gives 0.44. That supports a large change's direction, and not its size. The other quantities are unchecked.", "limits": "There is no silicon channel, gate metal or fixed charge, and the layer was put at the interface by hand. The potentials have no explicit long-range electrostatics. PET-MAD's energies favour large dipoles more than r²SCAN's do, so it probably exaggerates differences between layers. The slab's free faces can set its gap. The melt's height is fixed by an assumed volume for each oxide, which the added thickness mostly repeats.", "note": "This is one small glass. Its step scatters from glass to glass by 0.6 to 1.2 V, depending on the layer, so only the mean of many is a prediction. A state's shares are as the DFT code divides it among the atoms, and another division would give other shares.", "zero_of_the_shifts": "The blank only adds HfO₂ to HfO₂, which should shift nothing, yet its vacuum step lies 0.26 ± 0.05 V from that of the stack with no layer, for an unknown cause. So the zero of these shifts is unsure by about that much, and those from the blank were mostly more negative than the measured ones. This layer's mean shift is negative from the blank and positive from the stack with no layer, so the calculation doesn't show which way it moves a threshold.", "threshold_shift_of_all_cells_V": {"mean": -0.189, "standard_error": 0.071, "cells": 127, "mean_from_the_stack_with_no_layer": 0.075}, "r2SCAN": {"vacuum_step_hafnia_less_silica_eV": -0.481, "slab_gap_eV": 3.518, "highest_filled_state_shares": {"Si": 0.0, "O": 0.96, "Hf": 0.04, "Ta": 0.0, "B": 0.0}, "lowest_empty_state_shares": {"Si": 0.01, "O": 0.36, "Hf": 0.12, "Ta": 0.5, "B": 0.01}, "threshold_shift_V": -0.892, "largest_force_left_eV_per_angstrom": 0.069, "dopants": {"B": {"effective_coordination_number": 2.78, "oxygen_bond_angstrom": 1.36, "share_of_its_oxygens_on_Si": 0.5, "share_of_its_oxygens_on_Hf": 0.5}, "Ta": {"effective_coordination_number": 5.19, "oxygen_bond_angstrom": 1.948, "share_of_its_oxygens_on_Si": 0.3, "share_of_its_oxygens_on_Hf": 0.48}}, "Si_O_Si_bridges": 42, "oxygens_on_one_Si": 12, "O_O_bonds": 0}, "structure_from_the_learned_potentials": {"cell_angstrom": [10.5, 10.5, 29.0], "elements": "Si Si Si O Si O Si O O O O Si Si Si Si O O Si O Si Si O O Si O Si O O Si O O Si O Si O Si Si O Si Si Si O O O O O O O O Si O O O O Si O O O O O O O O O O O O O O O O O O Hf Hf O O O O O O O O O Hf O O O O O O O O Hf O O O Hf O Hf O O Hf O Hf Hf Hf O O O Hf O O Hf Hf O O Hf O O Hf Hf O O O Hf Hf O O Hf Hf O Hf O O O O Hf Hf O O Hf O O O O O Ta O O O O O O O O O O O O Ta Ta O Ta Ta O B Ta O B", "tags": "10111100011101110101110110100110100001000111000001010100100100000101011121111211211122212221211122121122112222222211222211212111121121211212122111111111111111111111111111", "positions_angstrom": [[3.376, 6.381, 13.057], [4.583, 10.281, 5.996], [4.578, 6.217, 10.354], [2.446, 9.098, 11.19], [6.006, 1.99, 12.613], [8.458, 3.926, 9.972], [7.96, 3.932, 8.381], [3.571, 0.845, 5.238], [2.392, 4.998, 7.5], [0.78, 9.245, 9.168], [5.72, 6.957, 9.488], [8.21, 8.034, 11.475], [2.43, 1.911, 5.754], [1.725, 10.127, 10.172], [4.454, 3.222, 10.252], [2.913, 0.566, 9.593], [4.439, 0.126, 7.598], [1.942, 3.921, 11.589], [9.932, 1.533, 7.254], [9.511, 3.934, 11.245], [8.187, 0.382, 11.128], [4.444, 6.755, 11.866], [4.771, 2.489, 8.776], [2.429, 9.091, 12.814], [5.159, 4.667, 10.423], [3.667, 1.329, 8.4], [3.177, 6.325, 9.579], [2.744, 3.464, 5.326], [8.448, 7.494, 6.552], [9.231, 9.848, 14.792], [3.83, 9.629, 13.414], [3.612, 7.319, 6.283], [2.617, 5.056, 12.51], [7.721, 10.218, 5.814], [0.664, 5.128, 5.634], [2.115, 6.365, 8.331], [6.062, 6.389, 8.021], [0.794, 0.655, 10.99], [2.249, 4.91, 5.875], [8.604, 1.15, 8.108], [9.87, 1.815, 5.65], [2.864, 3.462, 10.339], [9.613, 2.485, 12.008], [7.5, 9.424, 10.986], [9.361, 3.34, 5.313], [0.924, 1.578, 5.185], [7.606, 2.42, 7.923], [9.434, 7.773, 7.83], [8.337, 8.736, 5.512], [10.341, 7.898, 9.139], [4.711, 6.505, 7.161], [4.812, 2.377, 11.603], [7.852, 10.403, 7.427], [9.456, 7.796, 10.482], [9.651, 4.77, 6.056], [9.295, 4.494, 7.629], [0.716, 6.547, 9.066], [6.132, 10.405, 5.469], [3.072, 6.178, 5.226], [7.226, 6.802, 11.645], [4.128, 8.732, 5.696], [7.008, 7.414, 7.246], [8.808, 6.131, 5.722], [6.715, 4.896, 8.011], [2.352, 7.602, 7.292], [1.258, 10.083, 13.31], [8.712, 0.802, 5.071], [2.26, 7.541, 13.258], [2.51, 1.845, 7.382], [8.836, 0.808, 9.698], [8.804, 8.318, 12.997], [9.141, 0.116, 12.534], [8.569, 1.658, 23.856], [3.515, 3.117, 19.615], [8.696, 10.244, 19.73], [3.545, 10.198, 18.114], [2.258, 3.737, 15.238], [8.538, 3.408, 21.902], [4.214, 4.98, 20.038], [8.063, 4.245, 14.952], [0.884, 8.644, 23.929], [4.379, 1.465, 20.236], [4.478, 9.071, 20.224], [9.432, 6.721, 18.149], [4.693, 5.146, 22.386], [8.572, 8.65, 23.865], [8.536, 10.397, 21.91], [1.745, 8.789, 19.261], [5.813, 3.399, 22.089], [3.323, 1.65, 23.868], [8.541, 6.908, 21.9], [9.704, 1.544, 20.134], [0.568, 6.902, 22.1], [0.124, 2.95, 19.024], [0.451, 1.859, 17.319], [9.832, 8.462, 20.257], [3.324, 8.641, 23.856], [7.282, 6.899, 23.482], [2.744, 3.075, 17.597], [9.949, 5.154, 22.387], [6.85, 6.531, 14.537], [9.43, 10.012, 17.881], [7.277, 3.404, 23.482], [3.289, 6.88, 21.908], [5.628, 9.457, 18.677], [2.793, 10.458, 19.971], [9.949, 8.649, 22.399], [3.283, 10.403, 21.911], [3.284, 3.39, 21.902], [3.322, 5.137, 23.862], [9.949, 1.652, 22.394], [0.882, 1.652, 23.924], [0.879, 5.152, 23.92], [7.28, 10.401, 23.49], [6.558, 1.872, 17.407], [6.937, 5.522, 19.687], [0.561, 3.402, 22.103], [2.033, 10.397, 23.499], [6.133, 8.647, 23.914], [0.562, 10.399, 22.116], [7.294, 5.426, 13.052], [5.452, 5.289, 18.456], [6.128, 5.15, 23.911], [4.24, 6.228, 14.402], [8.569, 5.158, 23.853], [2.121, 5.046, 16.893], [0.644, 6.851, 19.296], [7.007, 0.62, 18.994], [1.713, 7.046, 17.466], [2.032, 6.893, 23.493], [8.252, 6.873, 19.881], [3.659, 8.59, 15.928], [4.692, 1.651, 22.392], [7.289, 8.662, 19.631], [6.13, 1.656, 23.915], [1.847, 1.831, 19.771], [4.084, 5.727, 16.911], [4.7, 8.645, 22.389], [8.854, 5.131, 16.797], [5.808, 10.4, 22.105], [0.211, 5.138, 16.236], [2.033, 3.398, 23.491], [5.814, 6.896, 22.091], [3.374, 0.983, 15.482], [6.524, 3.412, 13.378], [5.479, 7.755, 17.695], [0.548, 4.31, 10.879], [5.457, 6.95, 15.81], [9.045, 4.973, 12.377], [5.744, 0.927, 13.786], [7.137, 1.492, 11.588], [8.322, 1.506, 16.458], [1.141, 9.915, 16.442], [6.767, 5.765, 16.866], [8.982, 3.69, 18.084], [1.769, 2.633, 12.589], [0.451, 1.557, 14.81], [5.627, 0.251, 16.786], [1.39, 4.8, 18.855], [5.366, 3.269, 18.375], [2.018, 2.118, 16.004], [0.47, 1.304, 12.76], [6.185, 2.931, 15.724], [2.372, 8.874, 17.271], [4.806, 10.18, 14.953], [5.977, 8.73, 15.132], [6.971, 3.464, 14.822], [9.802, 0.428, 16.301], [9.921, 5.534, 20.309], [9.058, 9.54, 13.494]]}, "structure_after_r2SCAN": {"cell_angstrom": [10.5, 10.5, 29.0], "elements": "Si Si Si O Si O Si O O O O Si Si Si Si O O Si O Si Si O O Si O Si O O Si O O Si O Si O Si Si O Si Si Si O O O O O O O O Si O O O O Si O O O O O O O O O O O O O O O O O O Hf Hf O O O O O O O O O Hf O O O O O O O O Hf O O O Hf O Hf O O Hf O Hf Hf Hf O O O Hf O O Hf Hf O O Hf O O Hf Hf O O O Hf Hf O O Hf Hf O Hf O O O O Hf Hf O O Hf O O O O O Ta O O O O O O O O O O O O Ta Ta O Ta Ta O B Ta O B", "tags": "10111100011101110101110110100110100001000111000001010100100100000101011121111211211122212221211122121122112222222211222211212111121121211212122111111111111111111111111111", "positions_angstrom": [[3.213, 6.371, 12.941], [4.583, 10.281, 5.996], [4.556, 6.212, 10.346], [2.261, 9.052, 11.051], [5.822, 1.943, 12.515], [8.373, 3.962, 9.97], [7.96, 3.932, 8.381], [3.571, 0.845, 5.238], [2.392, 4.998, 7.5], [0.726, 9.32, 9.011], [5.687, 6.952, 9.475], [8.148, 8.034, 11.382], [2.43, 1.911, 5.754], [1.644, 10.166, 10.064], [4.356, 3.229, 10.216], [2.901, 0.563, 9.576], [4.439, 0.126, 7.598], [1.834, 3.889, 11.489], [9.932, 1.533, 7.254], [9.404, 3.963, 11.25], [8.036, 0.36, 11.054], [4.392, 6.754, 11.853], [4.771, 2.489, 8.776], [2.228, 9.065, 12.67], [5.105, 4.649, 10.461], [3.667, 1.329, 8.4], [3.166, 6.311, 9.571], [2.744, 3.464, 5.326], [8.448, 7.494, 6.552], [8.944, 9.888, 14.695], [3.635, 9.632, 13.214], [3.612, 7.319, 6.283], [2.539, 5.023, 12.374], [7.721, 10.218, 5.814], [0.664, 5.128, 5.634], [2.115, 6.365, 8.331], [6.062, 6.389, 8.021], [0.701, 0.692, 10.858], [2.249, 4.91, 5.875], [8.604, 1.15, 8.108], [9.87, 1.815, 5.65], [2.764, 3.483, 10.218], [9.472, 2.491, 11.942], [7.382, 9.392, 10.879], [9.361, 3.34, 5.313], [0.924, 1.578, 5.185], [7.606, 2.42, 7.923], [9.434, 7.773, 7.83], [8.337, 8.736, 5.512], [10.347, 7.943, 9.116], [4.711, 6.505, 7.161], [4.607, 2.314, 11.532], [7.852, 10.403, 7.427], [9.47, 7.888, 10.464], [9.651, 4.77, 6.056], [9.295, 4.494, 7.629], [0.73, 6.594, 9.08], [6.132, 10.405, 5.469], [3.072, 6.178, 5.226], [7.204, 6.766, 11.48], [4.128, 8.732, 5.696], [7.008, 7.414, 7.246], [8.808, 6.131, 5.722], [6.715, 4.896, 8.011], [2.352, 7.602, 7.292], [1.047, 10.035, 13.184], [8.712, 0.802, 5.071], [2.07, 7.506, 13.083], [2.51, 1.845, 7.382], [8.777, 0.809, 9.686], [8.653, 8.317, 12.928], [8.997, 0.113, 12.429], [8.079, 1.686, 23.616], [3.074, 3.159, 19.415], [8.267, 10.292, 19.524], [3.116, 10.255, 17.902], [1.9, 3.791, 15.06], [8.049, 3.437, 21.662], [3.77, 5.028, 19.837], [7.742, 4.283, 14.807], [0.395, 8.672, 23.689], [3.917, 1.482, 19.996], [4.009, 9.106, 19.996], [9.022, 6.784, 17.928], [4.204, 5.174, 22.146], [8.083, 8.678, 23.625], [8.046, 10.425, 21.67], [1.306, 8.838, 19.038], [5.324, 3.427, 21.849], [2.834, 1.678, 23.628], [8.052, 6.936, 21.66], [9.256, 1.592, 19.92], [0.079, 6.93, 21.86], [-0.332, 3.05, 18.885], [0.076, 1.996, 17.117], [9.397, 8.487, 20.022], [2.835, 8.669, 23.616], [6.793, 6.927, 23.242], [2.434, 3.112, 17.394], [9.459, 5.182, 22.147], [6.57, 6.567, 14.343], [9.067, 10.103, 17.703], [6.788, 3.432, 23.242], [2.8, 6.908, 21.668], [5.204, 9.533, 18.503], [2.323, 10.51, 19.742], [9.459, 8.677, 22.159], [2.794, 10.431, 21.671], [2.795, 3.418, 21.662], [2.833, 5.165, 23.622], [9.46, 1.68, 22.154], [0.392, 1.68, 23.684], [0.39, 5.18, 23.68], [6.791, 10.429, 23.25], [6.185, 1.954, 17.24], [6.511, 5.573, 19.541], [0.072, 3.43, 21.863], [1.544, 10.425, 23.259], [5.644, 8.675, 23.674], [0.073, 10.427, 21.876], [7.092, 5.424, 12.921], [5.044, 5.314, 18.312], [5.638, 5.178, 23.671], [3.97, 6.207, 14.332], [8.08, 5.186, 23.613], [1.763, 5.09, 16.712], [0.226, 6.903, 19.08], [6.6, 0.684, 18.807], [1.312, 7.083, 17.27], [1.543, 6.922, 23.253], [7.819, 6.931, 19.642], [3.286, 8.691, 15.712], [4.203, 1.679, 22.152], [6.861, 8.72, 19.42], [5.641, 1.685, 23.675], [1.39, 1.898, 19.537], [3.706, 5.797, 16.782], [4.211, 8.673, 22.149], [8.509, 5.188, 16.6], [5.318, 10.428, 21.865], [-0.145, 5.186, 16.054], [1.543, 3.426, 23.251], [5.325, 6.924, 21.851], [3.059, 1.049, 15.219], [6.298, 3.392, 13.226], [5.09, 7.826, 17.524], [0.429, 4.327, 10.838], [5.178, 6.985, 15.676], [8.91, 4.973, 12.387], [5.57, 0.899, 13.696], [6.955, 1.454, 11.482], [7.928, 1.563, 16.247], [0.794, 10.013, 16.269], [6.411, 5.815, 16.715], [8.54, 3.728, 17.871], [1.654, 2.602, 12.48], [0.158, 1.58, 14.63], [5.231, 0.334, 16.634], [1.014, 4.814, 18.66], [4.992, 3.315, 18.223], [1.709, 2.169, 15.828], [0.321, 1.291, 12.641], [5.815, 3.039, 15.57], [1.988, 8.912, 17.06], [4.501, 10.204, 14.816], [5.69, 8.763, 15.045], [6.644, 3.505, 14.67], [9.455, 0.549, 16.158], [9.489, 5.541, 20.054], [8.872, 9.552, 13.407]]}, "run_times": ["melt and quench of 2 cells with the learned potential PET-MAD, 64 runs (170 atoms): 2,229 to 7,857 s each on 4 vCPUs (AMD EPYC, Intel Xeon).", "r²SCAN relaxation, 128 runs (170 atoms): 117 to 1,176 s each on 16 vCPUs (AMD EPYC, Intel Xeon).", "HSE06 single point, 4 runs (170 atoms): 427 to 1,407 s each on 16 vCPUs (AMD EPYC, Intel Xeon)."]}